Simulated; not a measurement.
{"film": "amorphous Ga–Zn oxide (Ga:Zn = 1:5)", "defect": "one added O", "series": "Added O atoms in amorphous Ga–Zn oxide (Ga:Zn = 1:5), from site to site", "method": "Plane-wave PAW DFT in our DFT code, at the one k-point (¼, ¼, ¼) and at the film's own fixed lattice. r²SCAN found the structures, with the middle of a smooth cutoff at 330 eV in the searches and then at 540 eV. HSE06, DD-PBE0 and HISS are single points at those structures, at 510 eV. DD-PBE0 has 1/ε∞ = 0.288 of exact exchange, by the film's calculated ε∞, and HISS is a double range-separated hybrid. An even number of electrons was relaxed without spin, and then tested for a lower magnetic state in r²SCAN, but in the hybrids only at a peroxide's saddles with a narrow gap. \"HSE06, relaxed\" is no single point, but has each structure converged again in HSE06. At each charge DFT relaxed starting structures about the site. Where a first round of those gave a form of the wanted sort, with an even number of electrons, a learned potential proposed more. The lowest form of that sort was taken, which needn't be the lowest in the cell. Where hops were searched, it then settled, step by step, into any lower minimum that it reaches with its charge kept, either over less than 0.2 eV or, if that minimum is no hop away, by a way no higher than its lowest hop. The film wasn't annealed about it. At −2 the added O is an oxide ion like the rest, and is taken to be the one that is left over when all O are matched to the perfect film's sites by the least movement. At 0 two O are bonded, as a peroxide. The first starts lay within about 3.5 Å of the chosen O, and were followed wherever they relaxed to. The charge −1, which has one hole within 4.2 Å of the added O, was searched from their forms. A single hole counts as trapped if two atoms have at least 0.45 of its spin in r²SCAN, by Hirshfeld's moments. r²SCAN tends to spread a hole, and to distort the film too little about it. It may find none where a hybrid would, and the hybrids' single points may bind one too weakly. That, or a missed form, would make the correlation energy U too low. So a hole was also relaxed in HSE06 directly, with the metals pushed back from one O near the defect, and the spin set there. It began from r²SCAN's lowest minimum, or from the form with no hole, and r²SCAN's starts may include its result. In \"HSE06, relaxed\", levels and comparisons between sites take the lower of the two forms, unless that hole went over 4.2 Å away. Where it's over 0.1 eV the lower, those comparisons leave out the other methods' values that involve this charge, as a film's means always do. They leave out those values in every method where HSE06's hole didn't stay at the defect, and r²SCAN's lies over 0.2 eV above one that spread or went elsewhere. A formation energy has the Fermi level at the same method's conduction edge, counts O from ½O₂ at rest, and has Kumagai and Oba's correction for a charge's images. A level (q/q′) is the Fermi level at which those charges' lowest forms tie. Unless they say otherwise, levels are counted from the same method's conduction edge in the perfect cell, with its atoms at rest, so a positive one is in the band. The valence edge is that cell's highest filled level, and a level under it means that the holes would rather be in the band. Two charges' forms may lie at different places, and what is calculated from both then includes the energy of that move. The edges are from a 2×2×2 mesh through Γ. Electrons that spread over more than a quarter of the atoms are the band's, and give no value. Atoms' charges and spins, lengths and harmonic wavenumbers are r²SCAN's, the last with all but the defect's own atoms held. A free energy adds the ideal gases, those atoms' modes and an O₂'s spin states, less the chosen O's three modes for each O of the film that those atoms include or replace, and no other change in the film's vibrations or edges. To see whether the glass itself had relaxed, each of r²SCAN's forms was undone and relaxed, which can miss a gain. A form one hop away wasn't, and may include one. It's the end of a hop that was recorded, and others may end lower. In, Ga and Zn count as bonded to O, F or N within 2.65, 2.35 and 2.5 Å, and to Cl within 0.35 more. Two anions are bonded within 2.1 Å, or 2.3 with Cl. A metal's count of O leaves out an added O₂. Its bond to O is broken or made if it passes that length by 0.15 Å on both sides. Coordinates are in Å from the middle of the defect's anions, or from the O that has most of a lone hole, as are a form's distances to the chosen site and to other forms. The film's change leaves out any atom that is added or taken out, with its bonds.", "film's_making": "The film is modelled by 7 cubic, periodic and stoichiometric cells of 150 atoms, with no surface and no hydrogen of their own. A learned potential cooled each from a melt, at 30 K/ps from 1,900 to 700 K, at no pressure. Most compositions were cooled more slowly, but those like this one then tend to crystallise. 1 more of this film's cells was dropped for beginning to crystallise. r²SCAN relaxed the cells to zero pressure, though a cube keeps a shear stress of about 1 GPa, and aged them: it put a vacancy (neutral, and +2) or a proton at each O, or a hydride beside each metal atom, relaxed, undid that and relaxed again, and kept any form that was over 0.04 eV lower with no O–O or metal–metal bond. A wider search can still find lower ones. A sputtered or ALD film isn't made so, and its structure may differ.", "known_errors": "At 30 sites of ten such defects in three compositions, r²SCAN's search was repeated with up to twice the starts and other random shakes. Of their 55 forms, 51 kept their energy within 0.05 eV. The other four differed by 0.3 to 0.5 eV (20 to 35% of r²SCAN's mean gap), two each way, so a search can miss a lower form. In cells four times as large, relaxed again in r²SCAN at the lower cutoff and with no new search, 55 formation energies moved by 0.13 eV, and 39 levels by 0.12 (root mean squares; both about 9% of that gap). Those of charged added O, of two holes and of two trapped electrons moved by up to 0.5. At the same structures, 16 r²SCAN levels differed in VASP by 0.04 eV, and 47 formation energies by 0.08 (root mean squares; 3 and 6% of that gap). From each method's conduction edge, 27 two-electron levels of added O, and of N, F or Cl in an O's place, lay on average 0.60 eV higher in r²SCAN than in the RPA with G₀W₀'s edge, and 0.42 higher in HSE06 (20 and 14% of G₀W₀'s gap). DD-PBE0's and HISS's differed from the RPA's by 2 and 4% of it (root mean squares).", "lab_check": "No energy or level of this defect in an amorphous film was compared with a measurement, so those and their trends with composition are unchecked. We found no sound measured energy of a peroxide of In, Ga or Zn. In crystals, the enthalpies of making Li₂O₂, SrO₂ and BaO₂ from their metals' oxides and O₂ were compared with measured ones, at 298 K and with r²SCAN's harmonic modes. HSE06's were too high by 0.29 eV for each added O (a root mean square; 49% of their size), which misses our bar of 0.2 eV, DD-PBE0's by 49%, HISS's by 41% and r²SCAN's by 27%. HSE06's changes between metals were off by 17% of the measured changes, within our bar of 50%. HSE06's gap of amorphous InGaZnO₄ is 21% under measured ones, and DD-PBE0's and HISS's are 8 to 9% over.", "cell": {"atoms": "Ga12 Zn60 O78", "side_Å": 12.43, "film's_density_g/cm³": 5.27}, "site": "cell 1, site 86, an O that was chosen at random, apart from its cell's others", "cell's_gap_eV": {"r²SCAN": 1.38, "HSE06": 2.58, "DD-PBE0": 3.65, "HISS": 3.5, "HSE06, relaxed": 2.58}, "calculated_static_permittivity_in_the_correction": 11.1, "charges": [{"charge": "0", "starting_structures": "48", "it_is": "a peroxide ion", "bonds": ["O–O at 1.497 Å"], "its_anions": [{"atom": "O", "its_metals_(and_how_many_O_each_has)": "Zn at 1.94 Å (4 O), Zn at 2.00 Å (4 O)", "Bader_charge_e": -0.71}, {"atom": "O", "its_metals_(and_how_many_O_each_has)": "Zn at 1.96 Å (4 O), Zn at 1.97 Å (4 O)", "Bader_charge_e": -0.69}], "from_the_chosen_site_Å": 2.99, "film's_change": {"furthest_move": "O by 0.79 Å", "move_over_0.5_Å": "2 O", "bonds_broken": "2 Zn–O", "bonds_made": "2 Zn–O"}, "atoms_within_3.5_Å_xyz": "O 0.49 -0.56 -0.09; O -0.49 0.56 0.09; Zn -0.26 -1.92 1.06; Zn -0.50 1.43 -1.67; Zn 0.14 1.55 1.66; Zn 2.38 -0.06 0.33; O 2.03 1.64 1.28; O -1.99 -1.48 1.81; O 1.27 2.09 -1.89; O -0.30 0.64 3.38; O 3.14 -0.47 -1.41; O -2.30 2.12 -1.56", "its_own_atoms'_wavenumbers_cm⁻¹": [852, 496, 482, 331, 289, 211], "formation_energy_eV": {"r²SCAN": 0.62, "HSE06": 0.75, "DD-PBE0": 0.71, "HISS": 0.61, "HSE06, relaxed": 0.74}, "to_add_for_a_free_energy_eV": {"against": "0.2 bar of O₂"}}, {"charge": "−1", "starting_structures": "8, of which 6 spread the hole over many atoms", "its_anions": [{"atom": "O", "its_metals_(and_how_many_O_each_has)": "Ga at 1.80 Å (4 O), Zn at 1.91 Å (4 O), Zn at 2.06 Å (5 O)", "Bader_charge_e": -1.3}], "atoms_with_at_least_0.1_of_the_hole's_spin": [{"atom": "O", "its_metals_(and_how_many_O_each_has)": "Zn at 1.92 Å (4 O), Zn at 1.95 Å (4 O), Zn at 1.98 Å (4 O)", "Bader_charge_e": -1.01, "spin": 0.46, "is_the_defect's_own_atom": false}, {"atom": "O", "its_metals_(and_how_many_O_each_has)": "Zn at 1.85 Å (3 O), Zn at 1.98 Å (4 O), Zn at 2.05 Å (5 O)", "Bader_charge_e": -1.05, "spin": 0.37, "from_the_first_Å": 2.43, "is_the_defect's_own_atom": false}], "from_the_chosen_site_Å": 4.28, "film's_change": {"furthest_move": "O by 0.87 Å", "move_over_0.5_Å": "4 O and 1 Ga", "bonds_broken": "1 Ga–O and 1 Zn–O", "bonds_made": "2 Zn–O"}, "atoms_within_3.5_Å_xyz": "O 0.00 0.00 0.00; Ga -1.11 -0.40 -1.35; Zn 1.75 -0.28 -0.71; Zn -0.74 1.89 0.32; O -0.27 1.28 2.21; Zn -0.77 -0.55 2.57; O -1.66 1.34 -1.71; O 2.47 1.18 0.37; O -0.06 -1.13 -2.68; O -2.46 -1.40 -0.73; Zn 1.72 1.09 2.19; O -0.90 -2.30 1.74; O 2.44 -1.80 0.30; Zn 0.95 -2.81 1.03; O 0.94 3.01 -0.04", "formation_energy_eV": {"r²SCAN": -0.27, "HSE06": -0.1, "DD-PBE0": -0.56, "HISS": -0.52, "HSE06, relaxed": -0.13}, "of_which_the_images'_correction_in_r²SCAN_eV": 0.15, "the_hole_as_it_relaxed_in_HSE06_directly,_with_that_method's_lengths_and_spins": {"its_anions": [{"atom": "O", "its_metals_(and_how_many_O_each_has)": "Ga at 1.79 Å (4 O), Zn at 1.91 Å (4 O), Zn at 2.05 Å (5 O)"}], "atoms_with_at_least_0.1_of_the_hole's_spin": [{"atom": "O", "its_metals_(and_how_many_O_each_has)": "Zn at 1.94 Å (4 O), Zn at 1.97 Å (4 O), Zn at 1.99 Å (4 O)", "spin": 0.53, "is_the_defect's_own_atom": false}, {"atom": "O", "its_metals_(and_how_many_O_each_has)": "Zn at 1.86 Å (3 O), Zn at 1.99 Å (4 O), Zn at 2.07 Å (5 O)", "spin": 0.39, "from_the_first_Å": 2.31, "is_the_defect's_own_atom": false}], "from_the_chosen_site_Å": 4.28, "from_the_other_charges'_forms_Å": {"0": 2.1, "−2": 0.1}, "film's_change": {"furthest_move": "O by 0.87 Å", "move_over_0.5_Å": "4 O", "bonds_broken": "1 Ga–O and 1 Zn–O", "bonds_made": "2 Zn–O"}, "formation_energy_eV": {"HSE06, relaxed": -0.13}}}, {"charge": "−2", "starting_structures": "39", "it_is": "an oxide ion", "its_anions": [{"atom": "O", "its_metals_(and_how_many_O_each_has)": "Ga at 1.79 Å (4 O), Zn at 1.91 Å (4 O), Zn at 2.02 Å (5 O)", "Bader_charge_e": -1.3}], "from_the_chosen_site_Å": 4.34, "film's_change": {"furthest_move": "O by 0.91 Å", "move_over_0.5_Å": "5 O and 1 Ga", "bonds_broken": "1 Ga–O and 1 Zn–O", "bonds_made": "3 Zn–O"}, "atoms_within_3.5_Å_xyz": "O 0.00 0.00 0.00; Ga -1.12 -0.48 -1.31; Zn 1.74 -0.42 -0.66; Zn -0.71 1.85 0.40; O -0.25 1.14 2.27; O -1.71 1.22 -1.75; Zn -0.76 -0.66 2.66; O 2.76 0.59 0.61; O -0.09 -1.23 -2.64; O -2.42 -1.54 -0.68; Zn 1.76 0.97 2.21; O 2.30 -2.08 0.23; O -0.92 -2.40 1.81; O 0.81 3.05 0.02; Zn 0.90 -2.97 1.11; O 2.39 0.05 -2.51", "its_own_atoms'_wavenumbers_cm⁻¹": [676, 510, 274], "highest_filled_Kohn–Sham_level,_where_it's_over_the_valence_edge_and_lies_at_the_defect,_from_the_conduction_edge_eV": {"r²SCAN": -0.73, "HSE06": -1.93, "DD-PBE0": -3.0, "HISS": -2.8, "HSE06, relaxed": -1.96}, "formation_energy_eV": {"r²SCAN": -1.2, "HSE06": -1.52, "DD-PBE0": -2.48, "HISS": -2.49, "HSE06, relaxed": -1.55}, "of_which_the_images'_correction_in_r²SCAN_eV": 0.57, "to_add_for_a_free_energy_eV": {"against": "0.2 bar of O₂"}}], "between_the_charges'_forms_in_r²SCAN_Å": {"0 and −1": 2.1, "0 and −2": 2.1, "−1 and −2": 0.1}, "levels_from_the_conduction_edge_eV": {"(0/−2)": {"r²SCAN": -0.91, "HSE06": -1.13, "DD-PBE0": -1.59, "HISS": -1.55, "HSE06, relaxed": -1.14}, "(0/−1)": {"r²SCAN": -0.89, "HSE06": -0.85, "DD-PBE0": -1.27, "HISS": -1.13, "HSE06, relaxed": -0.87}, "(−1/−2)": {"r²SCAN": -0.93, "HSE06": -1.42, "DD-PBE0": -1.91, "HISS": -1.97, "HSE06, relaxed": -1.42}}, "those_levels_over_the_valence_edge_eV": {"(0/−2)": {"r²SCAN": 0.48, "HSE06": 1.45, "DD-PBE0": 2.06, "HISS": 1.95, "HSE06, relaxed": 1.44}, "(0/−1)": {"r²SCAN": 0.5, "HSE06": 1.73, "DD-PBE0": 2.38, "HISS": 2.37, "HSE06, relaxed": 1.72}, "(−1/−2)": {"r²SCAN": 0.46, "HSE06": 1.16, "DD-PBE0": 1.74, "HISS": 1.53, "HSE06, relaxed": 1.17}}, "correlation_energy_U,_the_second_electron's_level_less_the_first's_eV": {"r²SCAN": -0.04, "HSE06": -0.57, "DD-PBE0": -0.64, "HISS": -0.84, "HSE06, relaxed": -0.55}, "stablest_of_these_charges_at_the_conduction_edge,_before_any_hop": {"r²SCAN": "−2", "HSE06": "−2", "DD-PBE0": "−2", "HISS": "−2", "HSE06, relaxed": "−2"}, "those_methods_agree_on_it": true, "note_on_the_runs": "A run of rough relaxations has up to four, with the time of all and the steps of the longest.", "run_times": ["rough r²SCAN relaxations of a search, in our DFT code, 39 runs (150 to 151 atoms): 135 to 1,230 s each on 4 vCPUs (AMD EPYC, Intel Xeon).", "relaxations with a learned potential, and not DFT, 2 runs (151 atoms): 6 to 7 s each on one shared H100.", "r²SCAN relaxation and single point, in our DFT code, 5 runs (150 to 151 atoms): 200 to 837 s each on 8 vCPUs (AMD EPYC, Intel Xeon).", "single points in HSE06, DD-PBE0, HISS, with the search for lower states, in our DFT code, 4 runs (151 atoms): 34 to 142 s each on one H100.", "HSE06 relaxation and single point, in our DFT code, 5 runs (151 atoms): 29 to 65 s each on one H100.", "r²SCAN force constants by finite differences, in our DFT code, 3 runs (150 to 151 atoms): 149 to 282 s each on 8 vCPUs (AMD EPYC).", "the molecule O₂ in each method, in our DFT code (2 atoms): 270 s on 8 vCPUs (AMD EPYC).", "rough r²SCAN relaxations of a search, in our DFT code (150 atoms): 29 s on 8 vCPUs (AMD EPYC).", "single points in HSE06, DD-PBE0, HISS, with the search for lower states, in our DFT code (150 atoms): 35 s on one H200.", "HSE06 relaxation and single point, in our DFT code (150 atoms): 19 s on one H200.", "single points in r²SCAN, HSE06, DD-PBE0, HISS, with the search for lower states, in our DFT code (150 atoms): 97 s on one H200.", "single points in HSE06, with the search for lower states, in our DFT code (150 atoms): 37 s on one H200."]}